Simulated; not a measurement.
{"formula": "La2Pt3AgGe4", "space_group": "P-4m2", "property": "electric field gradients and quadrupole couplings", "method": {"name": "r²SCAN", "program": "dft", "known_error": "These runs use's own PAW data, which differ from the ground state's."}, "notes": ["The gradients are for atoms at rest. Vzz is the tensor's principal value of largest size. A coupling is the size of eQVzz/h, for the isotope's tabulated quadrupole moment Q (Stone, IAEA, INDC(NDS)-0833, 2021). A site's number counts its element's sites in the structure's order.", "Spin–orbit coupling is left out, which can move the gradients at and beside Pt. In our tests it moved some heavy elements' by next to nothing, and Bi's in Bi₂Se₃ by over half."], "caution": "Some of these results are doubtful; see the notes after them.", "values": {"sites": {"La": {"Vzz_1e21_V_per_m2": 2.95, "asymmetry": 0.82, "isotope": "139La", "quadrupole_coupling_size_MHz": 14.7, "highest_NQR_line_MHz": 2.92}, "Pt1": {"Vzz_1e21_V_per_m2": -5.43, "asymmetry": 0.0, "Vzz_axis": "along c"}, "Pt2": {"Vzz_1e21_V_per_m2": -1.86, "asymmetry": 0.91, "Vzz_axis": "along c (towards a neighbouring Ge)"}, "Ag": {"Vzz_1e21_V_per_m2": -0.57, "asymmetry": 0.0}, "Ge1": {"Vzz_1e21_V_per_m2": -6.79, "asymmetry": 0.0, "isotope": "73Ge", "quadrupole_coupling_size_MHz": 32.2, "highest_NQR_line_MHz": 5.36}, "Ge2": {"Vzz_1e21_V_per_m2": -6.65, "asymmetry": 0.0, "isotope": "73Ge", "quadrupole_coupling_size_MHz": 31.5, "highest_NQR_line_MHz": 5.25}, "Ge3": {"Vzz_1e21_V_per_m2": 0.94, "asymmetry": 0.56, "isotope": "73Ge", "quadrupole_coupling_size_MHz": 4.46, "highest_NQR_line_MHz": 0.724}}}, "structure": {"cell": {"a": 4.424, "c": 10.113}, "sites": [["La", "2g", 0, 0.5, 0.2549], ["Pt", "1a", 0, 0, 0], ["Pt", "2g", 0, 0.5, 0.6174], ["Ag", "1b", 0.5, 0.5, 0], ["Ge", "1c", 0.5, 0.5, 0.5], ["Ge", "1d", 0, 0, 0.5], ["Ge", "2g", 0, 0.5, 0.8637]], "relaxed_in": "r²SCAN", "starting_structure": "a calculated one from the Alexandria database"}, "ground_state": {"method": "r²SCAN", "program": "dft", "energy_above_hull_meV_per_atom": 14, "magnetic_order": "none"}, "notes_on_the_results": {"notes": ["At Pt1, a coarser mesh of k-points changes the gradient by 7%.", "At Pt2, a coarser mesh of k-points changes the gradient by 16%.", "By Löwdin's projections in the DFT code, Pt1's d orbitals hold 9.03 electrons, and dxy + dx²−y² − (dxz + dyz)/2 − dz² is +0.02, with z along the axis of Vzz; Pt2's d orbitals hold 8.92 electrons, and dxy + dx²−y² − (dxz + dyz)/2 − dz² is −0.07, with z along the axis of Vzz. These counts move charge from anions to cations, so they compare only between sites with like neighbours, and to about 0.03 electron. A positive imbalance makes Vzz more positive, but uneven p orbitals, which aren't counted, often outweigh it.", "The gradient at Pt1 and Pt2 is what is left of large parts that cancel.", "At La, Ag, Ge1, Ge2 and Ge3, a coarser mesh of k-points may change the gradient by up to a quarter, or by 0.04 × 10²¹ V/m² where it is small.", "We haven't compared a gradient at Pt1 and Pt2 with measurement, so the known error doesn't cover it.", "Where the asymmetry is near 1, Vzz's sign and axis say little."]}, "run_times": {"this_property": ["r²SCAN single point with electric field gradients (10 atoms, 2,028 k-points): 74 s on 4 vCPUs (Intel Xeon).", "r²SCAN single point with electric field gradients on a coarser k-mesh as a check (10 atoms, 968 k-points): 60 s on 4 vCPUs (Intel Xeon).", "r²SCAN single point (10 atoms, 432 k-points): 49 s on 4 vCPUs (AMD EPYC).", "Together these used 12 vCPU-minutes."]}}